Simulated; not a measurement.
{"formula": "Ca2Au2Sn", "space_group": "Immm", "property": "electric field gradients and quadrupole couplings", "method": {"name": "r²SCAN", "program": "dft", "known_error": "These runs use's own PAW data, which differ from the ground state's."}, "notes": ["The gradients are for atoms at rest. Vzz is the tensor's principal value of largest size. A coupling is the size of eQVzz/h, for the isotope's tabulated quadrupole moment Q (Stone, IAEA, INDC(NDS)-0833, 2021).", "Spin–orbit coupling is left out, which can move the gradients at and beside Au and Sn. In our tests it moved some heavy elements' by next to nothing, and Bi's in Bi₂Se₃ by over half."], "caution": "Some of these results are doubtful; see the notes after them.", "structure": {"cell": {"a": 4.482, "b": 6.396, "c": 8.55}, "sites": [["Ca", "4i", 0, 0, 0.2946], ["Au", "4g", 0, 0.2853, 0], ["Sn", "2b", 0, 0.5, 0.5]], "relaxed_in": "r²SCAN", "starting_structure": "a calculated one from the Alexandria database"}, "values": {"sites": {"Ca": {"Vzz_1e21_V_per_m2": 1.52, "asymmetry": 0.05, "isotope": "43Ca", "quadrupole_coupling_size_MHz": 1.5, "highest_NQR_line_MHz": 0.322}, "Au": {"Vzz_1e21_V_per_m2": 36.0, "asymmetry": 0.17, "Vzz_axis": "along c", "isotope": "197Au", "quadrupole_coupling_size_MHz": 476, "highest_NQR_line_MHz": 239}, "Sn": {"Vzz_1e21_V_per_m2": -9.13, "asymmetry": 0.34}}}, "ground_state": {"method": "r²SCAN", "program": "dft", "energy_above_hull_meV_per_atom": 27, "magnetic_order": "none"}, "notes_on_the_results": {"notes": ["By Löwdin's projections in the DFT code, Au's d orbitals hold 9.69 electrons, and dxy + dx²−y² − (dxz + dyz)/2 − dz² is −0.02, with z along the axis of Vzz. These counts move charge from anions to cations, so they compare only between sites with like neighbours, and to about 0.03 electron. A positive imbalance makes Vzz more positive, but uneven p orbitals, which aren't counted, often outweigh it.", "The gradient at Au is less sure than the known error says. Those of linear gold(I) were 11 to 38% too small, and those of square-planar gold(III) up to 1.9 mm/s off, most of all where the measured one is near zero.", "At Ca and Sn, a coarser mesh of k-points may change the gradient by up to a quarter, or by 0.04 × 10²¹ V/m² where it is small."]}, "run_times": {"this_property": ["r²SCAN single point with electric field gradients (5 atoms, 3,200 k-points): 86 s on 4 vCPUs (Intel Xeon).", "r²SCAN single point with electric field gradients on a coarser k-mesh as a check (5 atoms, 1,536 k-points): 20 s on 4 vCPUs (Intel Xeon).", "r²SCAN single point (5 atoms, 768 k-points): 21 s on 4 vCPUs (AMD EPYC).", "Together these used 8.5 vCPU-minutes."]}}